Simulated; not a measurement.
{"formula": "Zr3Cu4Ge2", "space_group": "P-62m", "property": "electric field gradients and quadrupole couplings", "method": {"name": "r²SCAN", "program": "dft", "known_error": "In our tests on 74 crystals, 83 quadrupole couplings of various elements lay typically 10% from the measured ones, and within 25% four times in five, though small ones can be far off."}, "notes": ["The gradients are for atoms at rest. Vzz is the tensor's principal value of largest size. A coupling is the size of eQVzz/h, for the isotope's tabulated quadrupole moment Q (Stone, IAEA, INDC(NDS)-0833, 2021). A site's number counts its element's sites in the structure's order."], "caution": "Some of these results are doubtful; see the notes after them.", "structure": {"cell": {"a": 6.404, "c": 4.007}, "sites": [["Zr", "3f", 0.4082, 0, 0], ["Cu", "1a", 0, 0, 0], ["Cu", "3g", 0.7617, 0, 0.5], ["Ge", "2d", "1/3", "2/3", 0.5]], "relaxed_in": "r²SCAN", "starting_structure": "a calculated one from the Materials Project"}, "values": {"sites": {"Zr": {"Vzz_1e21_V_per_m2": -3.05, "asymmetry": 0.12, "isotope": "91Zr", "quadrupole_coupling_size_MHz": 13.0, "highest_NQR_line_MHz": 3.88}, "Cu1": {"Vzz_1e21_V_per_m2": -6.33, "asymmetry": 0.0, "Vzz_axis": "along c", "isotope": "63Cu", "quadrupole_coupling_size_MHz": 33.7, "highest_NQR_line_MHz": 16.8}, "Cu2": {"Vzz_1e21_V_per_m2": -3.06, "asymmetry": 0.49, "Vzz_axis": "along c", "isotope": "63Cu", "quadrupole_coupling_size_MHz": 16.3, "highest_NQR_line_MHz": 8.46}, "Ge": {"Vzz_1e21_V_per_m2": -5.14, "asymmetry": 0.0, "isotope": "73Ge", "quadrupole_coupling_size_MHz": 24.3, "highest_NQR_line_MHz": 4.06}}}, "ground_state": {"method": "r²SCAN", "program": "dft", "energy_above_hull_meV_per_atom": 0, "magnetic_order": "none"}, "notes_on_the_results": {"notes": ["By Löwdin's projections, Cu1's d orbitals hold 9.67 electrons, and dxy + dx²−y² − (dxz + dyz)/2 − dz² is −0.04, with z along the axis of Vzz; Cu2's d orbitals hold 9.69 electrons, and dxy + dx²−y² − (dxz + dyz)/2 − dz² is −0.02, with z along the axis of Vzz. These counts move charge from anions to cations, so they compare only between sites with like neighbours, and to about 0.03 electron. A positive imbalance makes Vzz more positive, but uneven p orbitals, which aren't counted, often outweigh it.", "At Zr and Ge, a coarser mesh of k-points may change the gradient by up to a quarter, or by 0.04 × 10²¹ V/m² where it is small."]}, "run_times": {"this_property": ["r²SCAN single point with electric field gradients (9 atoms, 3,380 k-points): 15 s on 16 vCPUs (AMD EPYC).", "r²SCAN single point with electric field gradients (9 atoms, 1,600 k-points): 93 s on 4 vCPUs (AMD EPYC).", "r²SCAN single point (9 atoms, 768 k-points): 23 s on 4 vCPUs (AMD EPYC).", "Together these used 12 vCPU-minutes."]}}